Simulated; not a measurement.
{"material": "amorphous SiO₂/largely crystalline HfO₂ with an oxide layer of 75% Dy and 25% Ca", "family": "dipole layers between amorphous silica and largely crystalline hafnia", "design": {"dopant": "Ca", "codopant": "Dy", "share": 75}, "added_cations_1e14_per_cm2": {"Ca": 1.81, "Dy": 5.44}, "method": "Learned potentials made this structure. NEP89 quenched the two films, and PET-MAD relaxed them, and then, with every mass set to 25 u, melted the middle of the stack at 5000 K, held it at 3200 K for 4.5 ps, cooled it to 1400 K in 9 ps and then to 100 K, and relaxed it. r²SCAN in our DFT code at 500 eV (PAW, Γ point, dipole correction) then relaxed it for up to 12 steps, towards 0.12 eV/Å. Atoms tagged 0 stayed where the potentials put them, and those tagged 2 moved as one body. The undoped stacks' and crystalline oxides' values were calculated beforehand in our DFT code, with the same PAW files. A threshold shift is the vacuum step of a blank, which is the same stack with a layer of HfO₂, less this stack's. The learned potential is poor for open 4f shells, so it melted Y in place of Dy, and only the DFT relaxation tells the two apart. There Dy is trivalent, with its 4f electrons held in the core, so their levels are left out of the gap.", "check_against_measurements": "This method missed its check: for six elements, differences between mean shifts were 0.32 V off, where 0.25 was allowed and predicting no change gives 0.44. That supports a large change's direction, and not its size. The other quantities are unchecked. No measured shift was compared for Ca. Measured with Dy alone, in other stacks: about −0.25 V from a 1 nm cap, of which an unknown share reached the interface (Van Elshocht et al., Journal of Vacuum Science and Technology B 27, 209, 2009).", "limits": "There is no silicon channel, gate metal or fixed charge, and the layer was put at the interface by hand. The potentials have no explicit long-range electrostatics. PET-MAD's energies favour large dipoles more than r²SCAN's do, so it probably exaggerates differences between layers. The slab's free faces can set its gap. The melt's height is fixed by an assumed volume for each oxide, which the added thickness mostly repeats.", "note": "This is one small glass. Its step scatters from glass to glass by 0.6 to 1.2 V, depending on the layer, so only the mean of many is a prediction. A state's shares are as our DFT code divides it among the atoms, and another division would give other shares.", "caution": "Some of these results are doubtful; see the notes after them.", "zero_of_the_shifts": "The blank only adds HfO₂ to HfO₂, which should shift nothing, yet its vacuum step lies 0.26 ± 0.05 V from that of the stack with no layer, for an unknown cause. So the zero of these shifts is unsure by about that much, and those from the blank were mostly more negative than the measured ones.", "threshold_shift_of_all_cells_V": {"mean": -0.595, "standard_error": 0.078, "cells": 128, "mean_from_the_stack_with_no_layer": -0.33}, "r2SCAN": {"vacuum_step_hafnia_less_silica_eV": -0.118, "slab_gap_eV": 4.133, "highest_filled_state_shares": {"O": 0.95, "Si": 0.0, "Hf": 0.04, "Dy": 0.0, "Ca": 0.0}, "lowest_empty_state_shares": {"O": 0.66, "Si": 0.18, "Hf": 0.03, "Dy": 0.13, "Ca": 0.01}, "threshold_shift_V": -1.452, "largest_force_left_eV_per_angstrom": 0.585, "dopants": {"Ca": {"effective_coordination_number": 5.0, "oxygen_bond_angstrom": 2.298, "share_of_its_oxygens_on_Si": 0.3, "share_of_its_oxygens_on_Hf": 0.7}, "Dy": {"effective_coordination_number": 4.85, "oxygen_bond_angstrom": 2.23, "share_of_its_oxygens_on_Si": 0.43, "share_of_its_oxygens_on_Hf": 0.57}}, "Si_O_Si_bridges": 41, "oxygens_on_one_Si": 15, "O_O_bonds": 0}, "structure_from_the_learned_potentials": {"cell_angstrom": [10.5, 10.5, 29.0], "elements": "O Si Si O O Si Si O O Si O O O O O O Si Si O O O O O Si O O O O O Si O O Si Si Si O O O O O Si O Si O O Si O Si O O O O O O Si Si Si O Si O Si O O O O O Si Si Si O O O O O O O Hf O O Hf Hf O Hf O Hf O O Hf O O O Hf O O Hf O Hf O O Hf O O O O Hf O O O Hf Hf O O O Hf O Hf O Hf O O O Hf O Hf O Hf O O O Hf O O Hf O O Hf O Hf O O O Hf O O O Dy Dy O O O O O Dy Dy Dy Ca O O O Ca O O Dy", "tags": "0111011010010010000011001111000001011000110100110100011000110100110110001221211212112121121222211112112222122112222121112112211212111221221121221111111111111111111", "positions_angstrom": [[3.617, 1.126, 7.331], [2.943, 7.038, 11.429], [0.4, 1.727, 11.623], [0.085, 1.132, 10.111], [2.63, 7.328, 5.505], [9.538, 6.611, 12.489], [3.352, 1.34, 11.404], [6.095, 4.151, 5.742], [8.66, 5.544, 13.249], [1.507, 3.139, 6.127], [9.418, 0.23, 5.959], [2.193, 7.864, 10.181], [2.141, 4.634, 5.888], [0.182, 6.115, 5.951], [6.065, 3.143, 10.165], [10.441, 2.784, 5.795], [6.279, 2.517, 5.932], [1.749, 6.162, 6.281], [7.219, 9.412, 6.81], [8.988, 1.961, 7.881], [2.999, 9.606, 17.44], [0.736, 9.122, 15.268], [2.459, 2.173, 5.231], [8.832, 9.543, 6.911], [7.155, 3.375, 12.299], [4.668, 7.038, 11.216], [0.735, 3.352, 11.503], [1.722, 4.306, 13.756], [9.32, 8.074, 6.515], [2.61, 7.685, 8.6], [4.846, 8.746, 6.272], [6.202, 2.205, 7.531], [6.778, 5.261, 6.732], [9.921, 8.19, 15.0], [9.443, 6.507, 6.887], [10.07, 6.743, 15.76], [1.846, 1.116, 12.141], [1.699, 2.822, 7.722], [9.465, 6.393, 8.518], [7.808, 2.2, 5.48], [1.401, 4.67, 12.209], [6.761, 6.302, 9.99], [3.26, 8.761, 6.048], [8.493, 4.376, 10.176], [5.09, 1.649, 5.215], [9.194, 1.832, 6.257], [2.998, 1.649, 9.841], [2.854, 9.017, 19.021], [9.324, 9.931, 8.41], [8.961, 6.97, 11.006], [3.969, 6.852, 8.914], [2.619, 8.9, 7.526], [6.53, 4.688, 8.232], [2.678, 7.616, 12.846], [7.629, 3.1, 10.789], [3.077, 2.262, 8.358], [6.088, 8.315, 7.178], [6.265, 6.781, 6.687], [8.433, 5.995, 9.836], [4.26, 0.129, 11.781], [3.602, 1.123, 5.701], [3.81, 2.719, 12.217], [8.343, 5.433, 6.388], [1.749, 6.509, 7.888], [8.161, 1.653, 10.238], [2.771, 5.325, 11.446], [5.746, 3.326, 8.609], [9.262, 0.981, 9.165], [5.383, 7.147, 9.721], [5.972, 8.356, 8.81], [3.092, 10.142, 5.198], [4.138, 3.494, 8.459], [1.669, 2.674, 20.088], [0.373, 7.947, 21.779], [0.422, 9.698, 23.733], [8.821, 7.796, 17.849], [1.788, 9.696, 22.259], [6.751, 6.282, 20.154], [6.904, 9.685, 20.158], [7.037, 2.689, 22.277], [0.338, 4.391, 19.692], [5.625, 0.944, 21.789], [9.416, 0.857, 14.706], [3.976, 4.298, 19.103], [9.628, 4.44, 23.369], [0.796, 1.479, 14.956], [8.48, 9.694, 23.799], [8.526, 2.566, 17.416], [2.776, 3.197, 16.201], [8.148, 4.439, 21.99], [8.099, 2.226, 15.243], [7.036, 6.19, 22.277], [3.223, 9.694, 23.793], [8.482, 6.194, 23.799], [1.787, 2.695, 22.256], [3.286, 0.433, 15.194], [5.758, 8.025, 19.486], [4.996, 8.589, 15.241], [9.594, 0.764, 16.801], [7.04, 9.691, 22.272], [1.722, 7.858, 18.437], [5.185, 6.31, 18.104], [5.666, 2.69, 23.749], [5.621, 4.439, 21.791], [1.786, 6.196, 22.258], [2.903, 7.946, 21.975], [6.578, 2.726, 20.137], [8.151, 7.941, 21.985], [9.627, 7.942, 23.369], [5.958, 4.585, 19.412], [9.574, 4.167, 16.502], [5.622, 7.935, 21.79], [8.481, 2.689, 23.802], [9.629, 0.943, 23.368], [5.667, 6.188, 23.75], [1.616, 0.076, 16.274], [0.371, 4.445, 21.777], [5.838, 0.891, 19.603], [1.518, 1.242, 17.946], [7.2, 5.942, 15.852], [0.424, 2.695, 23.734], [2.894, 2.804, 18.166], [4.435, 9.865, 19.378], [4.37, 4.443, 23.371], [5.666, 9.692, 23.74], [2.966, 6.143, 18.489], [9.445, 5.588, 19.088], [2.905, 0.944, 21.973], [9.691, 2.579, 19.09], [4.37, 7.942, 23.371], [1.524, 4.532, 18.046], [6.405, 8.872, 17.706], [0.398, 0.94, 19.617], [2.901, 4.448, 21.975], [0.423, 6.194, 23.735], [8.343, 9.688, 17.613], [0.376, 0.949, 21.777], [4.371, 0.942, 23.369], [7.158, 0.975, 17.924], [1.602, 5.933, 20.174], [8.153, 0.942, 21.982], [8.632, 5.894, 17.2], [3.224, 2.695, 23.785], [3.224, 6.197, 23.79], [0.472, 5.956, 12.117], [4.934, 10.166, 16.701], [5.087, 6.53, 15.793], [9.747, 7.949, 13.393], [3.761, 7.69, 19.6], [4.537, 1.685, 18.189], [2.96, 6.156, 16.46], [8.74, 9.332, 15.395], [2.71, 2.345, 14.229], [7.494, 4.289, 14.388], [1.228, 4.99, 15.868], [3.801, 9.32, 13.51], [1.822, 9.862, 20.049], [5.359, 4.908, 14.024], [9.782, 1.346, 12.728], [10.315, 7.758, 19.587], [9.607, 10.012, 19.167], [7.288, 4.148, 17.912], [5.039, 4.491, 12.021]]}, "structure_after_r2SCAN": {"cell_angstrom": [10.5, 10.5, 29.0], "elements": "O Si Si O O Si Si O O Si O O O O O O Si Si O O O O O Si O O O O O Si O O Si Si Si O O O O O Si O Si O O Si O Si O O O O O O Si Si Si O Si O Si O O O O O Si Si Si O O O O O O O Hf O O Hf Hf O Hf O Hf O O Hf O O O Hf O O Hf O Hf O O Hf O O O O Hf O O O Hf Hf O O O Hf O Hf O Hf O O O Hf O Hf O Hf O O O Hf O O Hf O O Hf O Hf O O O Hf O O O Dy Dy O O O O O Dy Dy Dy Ca O O O Ca O O Dy", "tags": "0111011010010010000011001111000001011000110100110100011000110100110110001221211212112121121222211112112222122112222121112112211212111221221121221111111111111111111", "positions_angstrom": [[3.617, 1.126, 7.331], [3.001, 6.973, 11.36], [0.582, 1.716, 11.488], [0.173, 1.056, 10.028], [2.63, 7.328, 5.505], [9.905, 6.543, 12.272], [3.498, 1.287, 11.324], [6.095, 4.151, 5.742], [9.389, 5.389, 13.205], [1.507, 3.139, 6.127], [9.418, 0.23, 5.959], [2.23, 7.889, 10.18], [2.141, 4.634, 5.888], [0.182, 6.115, 5.951], [6.145, 3.088, 10.134], [10.441, 2.784, 5.795], [6.279, 2.517, 5.932], [1.749, 6.162, 6.281], [7.219, 9.412, 6.81], [8.988, 1.961, 7.881], [3.916, 10.002, 17.225], [1.312, 9.143, 14.876], [2.459, 2.173, 5.231], [8.832, 9.543, 6.911], [7.319, 3.472, 12.234], [4.722, 7.134, 11.205], [0.959, 3.296, 11.16], [1.829, 4.323, 13.427], [9.32, 8.074, 6.515], [2.61, 7.685, 8.6], [4.846, 8.746, 6.272], [6.202, 2.205, 7.531], [6.778, 5.261, 6.732], [10.39, 8.377, 14.623], [9.443, 6.507, 6.887], [10.441, 7.002, 15.537], [1.995, 1.08, 12.058], [1.699, 2.822, 7.722], [9.465, 6.393, 8.518], [7.808, 2.2, 5.48], [1.582, 4.62, 11.862], [6.762, 6.277, 9.969], [3.26, 8.761, 6.048], [8.542, 4.333, 10.045], [5.09, 1.649, 5.215], [9.194, 1.832, 6.257], [3.036, 1.603, 9.8], [3.404, 9.46, 18.733], [9.324, 9.931, 8.41], [8.916, 6.89, 11.018], [3.969, 6.852, 8.914], [2.619, 8.9, 7.526], [6.53, 4.688, 8.232], [2.753, 7.376, 12.853], [7.719, 3.084, 10.736], [3.077, 2.262, 8.358], [6.088, 8.315, 7.178], [6.265, 6.781, 6.687], [8.432, 5.956, 9.807], [4.388, 0.051, 11.607], [3.602, 1.123, 5.701], [4.002, 2.666, 12.099], [8.343, 5.433, 6.388], [1.749, 6.509, 7.888], [8.236, 1.615, 10.242], [3.012, 5.256, 11.209], [5.746, 3.326, 8.609], [9.309, 0.964, 9.15], [5.397, 7.159, 9.719], [5.972, 8.356, 8.81], [3.092, 10.142, 5.198], [4.138, 3.494, 8.459], [2.1, 3.034, 19.657], [0.866, 8.337, 21.363], [0.915, 10.088, 23.318], [9.169, 8.194, 17.569], [2.281, 10.086, 21.843], [7.148, 6.64, 19.721], [7.418, 10.062, 19.668], [7.53, 3.08, 21.862], [0.733, 4.754, 19.293], [6.118, 1.334, 21.373], [9.748, 0.997, 14.654], [4.321, 4.652, 18.634], [10.122, 4.83, 22.954], [1.142, 1.384, 14.987], [8.974, 10.084, 23.383], [8.812, 2.887, 17.175], [3.105, 3.505, 15.843], [8.641, 4.829, 21.575], [8.37, 2.395, 15.118], [7.53, 6.58, 21.861], [3.716, 10.084, 23.378], [8.976, 6.584, 23.383], [2.281, 3.085, 21.841], [3.649, 0.505, 14.904], [6.083, 8.353, 19.148], [5.423, 8.812, 14.76], [9.767, 0.961, 16.789], [7.533, 10.082, 21.857], [2.157, 8.576, 17.799], [5.518, 6.65, 17.717], [6.16, 3.08, 23.334], [6.114, 4.829, 21.375], [2.28, 6.586, 21.843], [3.396, 8.337, 21.559], [7.002, 3.083, 19.729], [8.644, 8.332, 21.57], [10.12, 8.332, 22.953], [6.293, 4.93, 19.068], [9.841, 4.437, 16.179], [6.116, 8.325, 21.375], [8.974, 3.079, 23.387], [10.122, 1.333, 22.952], [6.16, 6.578, 23.334], [2.184, -0.118, 16.158], [0.864, 4.835, 21.362], [6.129, 1.262, 19.243], [1.969, 1.378, 17.572], [7.592, 6.273, 15.488], [0.917, 3.086, 23.319], [3.221, 3.101, 17.783], [4.837, 10.159, 19.464], [4.863, 4.834, 22.956], [6.159, 10.082, 23.324], [3.349, 6.486, 18.008], [9.836, 5.943, 18.738], [3.398, 1.334, 21.557], [10.106, 2.943, 18.763], [4.863, 8.333, 22.956], [1.856, 4.873, 17.625], [6.676, 9.221, 17.392], [0.821, 1.29, 19.234], [3.394, 4.838, 21.559], [0.916, 6.584, 23.32], [8.606, 10.063, 17.83], [0.869, 1.34, 21.361], [4.864, 1.332, 22.954], [7.373, 1.322, 17.564], [2.003, 6.39, 19.683], [8.647, 1.332, 21.567], [8.978, 6.256, 16.887], [3.717, 3.085, 23.37], [3.717, 6.587, 23.375], [0.718, 5.937, 11.488], [5.612, 10.506, 16.047], [5.469, 6.787, 15.424], [10.227, 7.909, 13.063], [4.084, 7.991, 19.175], [4.846, 2.008, 17.905], [3.282, 6.47, 16.023], [9.239, 9.541, 14.858], [2.816, 2.37, 14.086], [7.875, 4.431, 14.272], [1.513, 5.284, 15.464], [3.782, 9.266, 13.302], [2.277, 10.241, 19.696], [5.696, 5.083, 13.873], [10.006, 1.51, 12.662], [10.864, 8.107, 19.182], [10.036, 10.305, 19.198], [7.6, 4.515, 17.553], [5.202, 4.478, 11.97]]}, "notes_on_the_results": {"known_limit": "Where our DFT code holds a lanthanide's 4f shell in the core, it uses pslibrary's PAW files with an added f projector. That projector was set by agreement with VASP, so a repeat in VASP isn't wholly independent. "}, "run_times": ["melt and quench of 2 cells with the learned potential PET-MAD, 64 runs (163 atoms): 2,611 to 8,496 s each on 4 vCPUs (AMD EPYC, Intel Xeon).", "r²SCAN relaxation in our DFT code, 128 runs (163 atoms): 133 to 1,072 s each on 16 vCPUs (AMD EPYC, Intel Xeon).", "HSE06 single point in our DFT code, 4 runs (163 atoms): 507 to 1,267 s each on 16 vCPUs (AMD EPYC, Intel Xeon)."]}